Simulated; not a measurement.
{"property": "adsorption energy", "adsorbate": "AsMe3", "adsorbate_name": "trimethylarsine", "adsorbate_formula": "C3H9As", "surface": "bare Cu(111)", "series": ["Adsorption of compounds of As on bare Cu(111), changing the ligands", "Adsorption of the compounds MMe3 on bare Cu(111), changing the central atom M", "Adsorption of AsMe3 on the metals, nitrides and oxides that meet in selective deposition, changing the surface"], "definition": "The energy of the slab with one adsorbate, less those of the relaxed clean slab and the free adsorbate, so that a negative one means binding. It has no zero-point, thermal or spin–orbit term.", "method": "Plane-wave PAW DFT, with a dipole correction and Gaussian smearing of 0.2 eV, extrapolated to none. r²SCAN+rVV10 relaxed the slabs at a cutoff of 570 eV with a shifted 2×2 mesh, and their energies are single points with a shifted 4×4 mesh. rev-vdW-DF2 and vdW-DF2 each relaxed the lowest structure and its references again, with no search of its own (so a looser form may be lower in it) and with the slab scaled to its own lattice, at 510 eV (570 for vdW-DF2). The free adsorbate is in a box, at Γ with 0.01 eV of smearing, relaxed from a conformer that the learned potential OrbMol chose. The DFT code's cutoffs are the middle of a smooth edge, and its single points have its search for lower electronic states. The slab's runs have no spin.", "slab": "The slab was cut from the bulk crystal, with 4 atomic layers. The lowest 2 are held at the bulk's places. Its cell has 64 Cu, and one adsorbate on one side, which is 1.14 per nm².", "search": "The learned potential PET-MAD with D3 and another learned potential proposed poses from 240 starts and 48 further moves. DFT took a few steps in 4 trials, and went on to relax 2. The search was for the whole molecule, and didn't look for its reactions, whose products may lie much lower. Starts were put in contact, so a barrier may lie between the gas and a structure here.", "known_errors": "Against 16 measured energies of NH₃ and small organic molecules on Cu, Ag, Au and Pt, r²SCAN+rVV10 failed our check. It missed them by 0.22 eV on average (31% of their mean), always binding too strongly, and changes between like cases by 0.22 eV (42%). The other methods' errors in the energies were 11% in rev-vdW-DF2, 34% in vdW-DF2 and 55% in RPBE (4 cases). None of those adsorbates had As. Against the RPA on its own structures, on Cu, Ru, Mo and TiN, r²SCAN+rVV10 bound molecules more strongly by 0.42 eV on average (44%, in 38 cases), and atoms and radicals by 0.45 eV (12%, in 17). rev-vdW-DF2 did so by 21% and 13%. In 70 random cases, two searches that were at least as thorough as this one differed by over 0.05 eV in five (by up to 1.2 eV, or about 50%), and in a sixth only one of them found a minimum with the molecule whole. So a lower structure is missed in a few per cent or more. In 25 cases, 1.3 to 2 times the area moved the energy by 0.02 eV on average (1%), and 0.19 at most. On ten metallic faces two more held layers moved CO's and O's energies by 0.06 eV on average (2%), and by 0.13 at most.", "adsorption_energy_eV": {"r²SCAN+rVV10": -1.46, "rev-vdW-DF2": -1.18, "vdW-DF2": -0.74}, "agreement": "The 3 functionals agree on the sign. They span 0.72 eV, or 49% of r²SCAN+rVV10's value.", "log10_of_the_desorption_rate_per_s": {"about": "Only an estimate, which takes the binding energy for the barrier. Its prefactor of 1e16 per second is assumed, and could be off by two or three powers of ten. Each 0.1 eV of error in the energy is about another, and r²SCAN+rVV10 mostly binds too strongly, so the true rate is probably higher, and may lie outside the range. A reaction may come first.", "150 °C": {"r²SCAN+rVV10": -1, "range_over_the_functionals": [-1, 7]}, "300 °C": {"r²SCAN+rVV10": 3, "range_over_the_functionals": [3, 9]}}, "in_r²SCAN+rVV10": {"geometry": {"about": "A bond here is a distance within 0.4 Å of the sum of two covalent radii, or 0.3 Å with H.", "binding": "Its As is bonded to 1 Cu of the surface.", "bonds_to_the_surface": {"adsorbate As (which had bonds to 3 C) to surface Cu": {"ang": [2.33], "bond_index_ICOBI": [0.31]}}, "height_of_its_lowest_As_over_the_outermost_Cu_ang": 2.42, "its_most_changed_bonds_free_and_adsorbed_ang": {"As–C": [[1.969, 1.95], [1.968, 1.949], [1.968, 1.95]]}, "angles_free_and_adsorbed_deg": {"at its bonded As": [[96.5, 96.5, 96.5], [100.8, 100.8, 100.8]]}, "largest_move_in_the_slab_but_for_H_ang": {"Cu": 0.09}, "shortest_distance_to_its_periodic_images_ang": 5.22}, "parts_of_the_energy_eV": {"straining_the_slab": 0.03, "straining_the_adsorbate": 0.07, "between_its_periodic_images_without_the_slab": 0.0, "joining_the_two_in_those_shapes": -1.56}, "rVV10's_term_within_the_whole_eV": -0.45, "bader_charges_e": {"net_on_the_adsorbate's_atoms": 0.22, "at_its_closest_bonds_before_and_after": {"adsorbate As (which had bonds to 3 C)": [0.88, 0.95], "surface Cu": [-0.03, 0.0]}}, "dipole_of_the_free_adsorbate_debye": 0.92, "work_function_clean_and_covered_eV": [4.93, 3.59], "d_band_centre_of_the_clean_site_from_the_fermi_level_eV": {"Cu": -2.61}, "structure": {"about": "In Å, from the slab's nearest atom, with z along the outward normal.", "cell_ang": [[10.07, 0.0, 0.0], [-5.035, 8.721, 0.0], [0.0, 0.0, 27.0]], "adsorbate": ["As 0.00 0.00 2.33", "C 1.49 0.89 3.22", "H 1.37 0.82 4.30", "H 1.50 1.94 2.91", "H 2.42 0.42 2.91", "C -1.51 0.83 3.23", "H -1.57 1.87 2.92", "H -2.43 0.32 2.91", "H -1.39 0.76 4.31", "C 0.05 -1.74 3.22", "H -0.83 -2.31 2.91", "H 0.04 -1.60 4.30", "H 0.94 -2.27 2.91"], "nearest_atoms_of_the_slab": ["Cu 0.00 0.00 0.00", "Cu 1.27 -2.20 -0.11", "Cu 1.26 2.20 -0.11", "Cu -2.54 0.00 -0.11", "Cu 2.54 0.00 -0.11", "Cu -1.28 -2.20 -0.11", "Cu -1.27 2.20 -0.11", "Cu 0.00 -4.36 -0.09", "Cu 3.78 2.18 -0.09", "Cu -3.78 2.18 -0.09"]}}, "as_the_other_functionals_relaxed_it": {"rev-vdW-DF2": {"lattice_longer_by_percent": 1.3, "bond_from_its_As_to_Cu_ang": 2.38}, "vdW-DF2": {"lattice_longer_by_percent": 5.4, "bond_from_its_As_to_Cu_ang": 2.51}}, "orbital_levels_from_the_vacuum_eV": {"about": "An empty level within 1.2 eV of the vacuum is left out.", "r²SCAN+rVV10": {"free_adsorbate": {"highest_filled": -5.71}}}, "runs_below": "They are those on the slab with its adsorbate, and any that ran out of memory. The references' had like inputs, and are left out with their warnings. The first steps were stopped after six on purpose, which the DFT code can call a failure.", "run_times": ["relaxations with a learned potential, and not DFT (77 atoms): 20 s on one shared H100.", "search for poses with the learned potential PET-MAD-S 1.6.0 and D3 (77 atoms): 771 s on 16 vCPUs (AMD EPYC).", "r²SCAN+rVV10 first steps from several poses in the DFT code (77 atoms): 718 s on 8 vCPUs (AMD EPYC).", "r²SCAN+rVV10 relaxation, 2 runs (77 atoms): 110 to 332 s each on 8 vCPUs (AMD EPYC).", "r²SCAN+rVV10 single point (77 atoms): 644 s on 16 vCPUs (Intel Xeon).", "rev-vdW-DF2 relaxation (77 atoms): 184 s on 8 vCPUs (AMD EPYC).", "rev-vdW-DF2 single point (77 atoms): 93 s on 16 vCPUs (AMD EPYC).", "vdW-DF2 relaxation (77 atoms): 341 s on 8 vCPUs (AMD EPYC).", "vdW-DF2 single point (77 atoms): 203 s on 16 vCPUs (Intel Xeon)."]}